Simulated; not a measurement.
{"formula": "Rb3LiZn2F9", "space_group": "P-3m1", "property": "electric field gradients and quadrupole couplings", "method": {"name": "r²SCAN", "program": "dft", "known_error": "In our tests on 74 crystals, none a known magnet or with a U, 83 quadrupole couplings lay typically 10% from the measured ones, but small ones can be far off, and in four salts with nearly degenerate d orbitals Fe's Mössbauer splittings were mostly 1.6 to 3 times too large."}, "notes": ["The gradients are for atoms at rest. Vzz is the tensor's principal value of largest size. A coupling is the size of eQVzz/h, for the isotope's tabulated quadrupole moment Q (Stone, IAEA, INDC(NDS)-0833, 2021). A site's number counts its element's sites in the structure's order.", "The gradients are those of the magnetic state, whose order, uneven filling of the orbitals or slight distortion can give a site a gradient or an asymmetry that the structure's symmetry forbids. Where it makes a site's atoms differ, the largest is given. An NQR line leaves out the hyperfine field of that order, which would split it.", "The remaining notes are on the crystal's structure and ground state.", "Without a U, r²SCAN can turn an insulating oxide or halide with moments into a metal.", "r²SCAN can give a metal moments that are too large, or that the real one lacks, and can choose the wrong order."], "caution": "Some of these results are doubtful; see the notes after them.", "values": {"sites": {"Rb1": {"Vzz_1e21_V_per_m2": -2.28, "asymmetry": 0.0, "isotope": "87Rb", "quadrupole_coupling_size_MHz": 7.37, "highest_NQR_line_MHz": 3.69}, "Rb2": {"Vzz_1e21_V_per_m2": 1.28, "asymmetry": 0.0, "isotope": "87Rb", "quadrupole_coupling_size_MHz": 4.13, "highest_NQR_line_MHz": 2.07}, "Li": {"Vzz_1e21_V_per_m2": -0.03}, "Zn": {"Vzz_1e21_V_per_m2": 0.71, "asymmetry": 0.0, "Vzz_axis": "along c", "isotope": "67Zn", "quadrupole_coupling_size_MHz": 2.09, "highest_NQR_line_MHz": 0.626}, "F1": {"Vzz_1e21_V_per_m2": 15.0, "asymmetry": 0.01}, "F2": {"Vzz_1e21_V_per_m2": 11.4, "asymmetry": 0.0}}}, "structure": {"cell": {"a": 5.766, "c": 7.096}, "sites": [["Rb", "1a", 0, 0, 0], ["Rb", "2d", "1/3", "2/3", 0.3433], ["Li", "1b", 0, 0, 0.5], ["Zn", "2d", "1/3", "2/3", 0.8313], ["F", "3e", 0.5, 0, 0], ["F", "6i", 0.1708, 0.8292, 0.6778]], "relaxed_in": "r²SCAN", "starting_structure": "a calculated one from the Alexandria database"}, "ground_state": {"method": "r²SCAN", "program": "dft", "energy_above_hull_meV_per_atom": 3, "magnetic_order": "ferromagnetic", "kind_of_order_is_decided_in_this_method": false}, "notes_on_the_results": {"notes": ["At Rb1, Rb2, Li, F1 and F2, a coarser mesh of k-points may change the gradient by up to a quarter, or by 0.04 × 10²¹ V/m² where it is small.", "At Li the asymmetry comes out as 0.00, and 7Li's coupling and highest NQR line as 0.025 and 0.012 MHz. Only Vzz is given as a value, and it shows only that the gradient is near zero, since in a metal so small a one may be mostly the k-mesh's noise.", "The remaining notes are on the crystal's structure and ground state.", "The magnetic order is undecided, since the lowest states are too close to rank with confidence.", "The Zn ions lie on a symmetry axis and, by a rough count from the net moment, may have their d level partly filled, and no run started from a Jahn–Teller distortion that alternates from ion to ion. So r²SCAN could have missed a gap that needs such a distortion, or an order of the orbitals or charges.", "The ground state's Fermi level lies about 0.2 eV below a gap of about 6.1 eV, with 1 hole between them for every 15 atoms."]}, "run_times": {"this_property": ["r²SCAN single point with electric field gradients, 2 runs (15 atoms, spin-polarised): 13 s (525 k-points) and 18 s (972 k-points) on 16 vCPUs (AMD EPYC)."]}}